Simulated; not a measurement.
{"formula": "ZrGeTeSe3", "space_group": "Cmc2_1", "property": "band gap", "method": {"name": "HSE06, without phonons or spin–orbit coupling, but for the values that name the coupling", "program": "dft", "known_error": "In our tests on 27 semiconductors to which it gave under 1 eV, HSE06 missed the measured gap by 0.2 eV on average."}, "notes": ["HSE06's band edges were sought on its k-mesh, at points where the ground state's bands lie at or near their edges, and where its own levels pointed to a narrower gap. So a place that symmetry doesn't fix is usually taken from those bands, and is only rough.", "The change that spin–orbit coupling makes to the gap is from HSE06 made self-consistent with it.", "In our tests on 16 gaps under 4 eV, HSE06 with the coupling was 0.2 eV narrower than measured on average, and it can be 1 eV narrower in an ionic crystal.", "Coordinates of k are in the reciprocal axes of the conventional cell."], "values": {"band_gap_eV": 0.94, "gap_type": "indirect", "valence_top_at": "near k = (0.04, 1, 0)", "conduction_bottom_at": "near k = (0, 0, 0.42)", "least_direct_gap_eV": 1.02, "least_direct_gap_at": "zone-boundary point k = (0, 1, 0)", "band_gap_with_spin_orbit_eV": 0.81, "least_direct_gap_with_spin_orbit_eV": 0.92}, "structure": {"cell": {"a": 3.798, "b": 15.056, "c": 10.864}, "sites": [["Zr", "4a", 0, 0.153, 0], ["Ge", "4a", 0, 0.2762, 0.1999], ["Te", "4a", 0, 0.2068, 0.4258], ["Se", "4a", 0, 0.1201, 0.7392], ["Se", "4a", 0, 0.4048, 0.6669], ["Se", "4a", 0, 0.4771, 0.4744]], "relaxed_in": "r²SCAN+rVV10", "starting_structure": "a calculated one from the Open Quantum Materials Database"}, "ground_state": {"method": "r²SCAN+rVV10", "program": "dft", "energy_above_hull_meV_per_atom": 71, "band_gap_eV": 0.61, "band_gap_with_spin_orbit_eV": 0.5, "magnetic_order": "none"}, "run_times": {"this_property": ["HSE06 single point with band energies, 2 runs (12 atoms): 41 s (20 k-points, bands at 2 k-points) and 82 s (81 k-points, bands at 7 k-points) on 16 vCPUs (Intel Xeon).", "HSE06+SOC single point with band energies (12 atoms, 20 k-points, bands at 2 k-points): 2.0 min on 32 vCPUs (AMD EPYC).", "Together these used 96 vCPU-minutes."]}}